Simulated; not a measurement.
{"formula": "LaYAgZn", "space_group": "P4mm", "property": "orbital make-up of the electronic states", "method": {"name": "r²SCAN, with Löwdin's projections of the states", "program": "our DFT code", "known_error": "In our tests on 61 crystals, our DFT code and VASP agreed within 0.05 eV on a centre and 1 point on a share nine times in ten, but another choice of orbitals often changes a share by 10 to 60% of itself, and typically moves a centre by 0.1 eV, or by 0.3 for an early metal's d and 0.7 for a metal's p."}, "notes": ["Our DFT code projects the states on free atoms' orbitals, made orthogonal by Löwdin's method, and our own script averages over energy, so counts and shares are approximate.", "A shell's centre is the mean energy of the middle 80% of its filled states, over all its element's atoms, and its marks are the means around their 10% and 90% points. Its count includes its share of the bonds, so a formally empty shell has one too.", "In our tests against measurement (in arXiv:1505.05245 and arXiv:2007.11150), r²SCAN put the d states of Zn and Cd 1.6 to 3.2 eV too high.", "Energies are from the Fermi level, and states are counted down to −12 eV, or −17 for La 5d, Y 4d and Zn 3d. A shell may have gaps between its marks, so its centre is a mean and needn't be a level. Weight in a distant band can pull a mark far out, and the centre too.", "Densities of states are of both spins, and are converged to about 5%, except beside narrow peaks and in dips. Those at the Fermi level are averaged over about 0.1 eV, so beside a steep edge they take in its tail.", "The rest of the states lies in shells that aren't named, such as most elements' outer s, or in no orbital, as between the atoms. Most metals' empty p shells aren't projected on, so their neighbours' counts and shares take in part of that weight.", "The d shells of La and Y are wide enough to take in part of the neighbours' states, so their weight in the filled states and at the Fermi level can be too high.", "The f shell of La is empty in the free atom, so its count is mixed in from other states, and its weight in the filled states and at the Fermi level depends much on the projection."], "caution": "The crystal's structure or ground state is in some doubt; see the notes after the results.", "structure": {"cell": {"a": 3.659, "c": 7.487}, "sites": [["La", "1a", 0, 0, 0], ["Y", "1a", 0, 0, 0.4861], ["Ag", "1b", 0.5, 0.5, 0.7119], ["Zn", "1b", 0.5, 0.5, 0.2655]], "relaxed_in": "r²SCAN", "starting_structure": "a calculated one from the Alexandria database"}, "values": {"filled_shells": {"La 5d": {"electrons_per_atom": 2.5, "centre_eV": -1.55, "lower_mark_eV": -4.5, "upper_mark_eV": -0.2}, "La 4f": {"electrons_per_atom": 0.1, "centre_eV": -1.1, "lower_mark_eV": -4.4, "upper_mark_eV": -0.1}, "Y 4d": {"electrons_per_atom": 2.3, "centre_eV": -1.84, "lower_mark_eV": -5.0, "upper_mark_eV": -0.3}, "Ag 4d": {"electrons_per_atom": 9.7, "centre_eV": -5.17, "lower_mark_eV": -5.4, "upper_mark_eV": -4.7}, "Zn 3d": {"electrons_per_atom": 9.9, "centre_eV": -7.2, "lower_mark_eV": -7.3, "upper_mark_eV": -7.1}}, "states_at_the_fermi_level_per_eV_per_atom": 0.68, "mean_states_per_eV_per_atom_in_ranges_from_the_fermi_level": {"−1.5 to 0 eV": 0.68, "−0.3 to 0 eV": 0.7, "0 to 0.3 eV": 1.1, "0 to 1.5 eV": 0.98}, "shares_at_the_fermi_level_percent": {"La 5d": 39, "Y 4d": 33, "La 4f": 4, "Ag 4d": 2, "Zn 3d": 1, "the rest": 22}, "states_at_the_fermi_level_per_eV_per_atom_of_its_element": {"La 5d": 1.05, "La 4f": 0.11, "Y 4d": 0.89, "Ag 4d": 0.057, "Zn 3d": 0.014}}, "ground_state": {"method": "r²SCAN", "program": "our DFT code", "energy_above_hull_meV_per_atom": 7, "magnetic_order": "ferromagnetic", "kind_of_order_is_decided_in_this_method": false}, "notes_on_the_results": {"notes": ["Within 1.5 eV of the Fermi level the density of states, per eV and atom and averaged over about 0.1 eV, is highest (1.74) at +1.35 eV. Within 1.5 eV of the Fermi level it is lowest (0.28) at +0.90 eV.", "The remaining notes are on the crystal's structure and ground state.", "The magnetic order is undecided, since a rougher run with opposed spins, which are slight within the atomic spheres, ended near or below parallel spins and wasn't followed up. DFT often gives a metal weak moments that the real one lacks, so this one's may not be real."]}, "run_times": {"this_property": ["Our DFT code, r²SCAN single point with density of states (4 atoms, 500 k-points, 2,916-point k-mesh for the density of states, spin-polarised): 28 s on 16 vCPUs (AMD EPYC)."]}}